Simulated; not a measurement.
{"formula": "Sc3Hf4TaN8", "space_group": "R-3m", "property": "plasma frequency and Fermi velocity", "method": {"name": "r²SCAN", "program": "The DFT code and BoltzTraP2 26.3.1", "known_error": "In our tests on 28 metals, its plasma frequencies missed the measured ones by 13% in the median and were mostly too high, most of all in the magnets Fe and FeSn, at 1.7 and 2.6 times the measured."}, "notes": ["BoltzTraP2 interpolated the bands from 13131 irreducible k-points. The sums over the Fermi surface are at 300 K, without spin–orbit coupling. The plasma frequency is Drude's, unscreened. All electrons are taken to have one mean free path λ, which isn't calculated. Correlations that make electrons heavier are left out."], "structure": {"cell": {"a": 6.358, "c": 15.522}, "sites": [["Sc", "9d", 0.5, 0, 0.5], ["Hf", "3a", 0, 0, 0], ["Hf", "9e", 0.5, 0, 0], ["Ta", "3b", 0, 0, 0.5], ["N", "6c", 0, 0, 0.2515], ["N", "18h", 0.1664, 0.8336, 0.5837]], "relaxed_in": "r²SCAN", "starting_structure": "a calculated one from the Alexandria database"}, "values": {"plasma_frequency_eV": 6.04, "rms_fermi_velocity_1e5_m_per_s": 8.11, "resistivity_times_mean_free_path_1e-16_ohm_m2": 11.4, "lowest_plasma_frequency_eV": 5.8, "highest_plasma_frequency_eV": 6.5, "resistivity_times_mean_free_path_along_best_axis_1e-16_ohm_m2": 10.0, "resistivity_times_mean_free_path_along_worst_axis_1e-16_ohm_m2": 12.3}, "ground_state": {"method": "r²SCAN", "program": "dft", "energy_above_hull_meV_per_atom": 48, "magnetic_order": "none"}, "notes_on_the_results": {"notes": ["The plasma frequency is 5.80 eV in the ab plane and 6.50 along c, with a root mean square of 6.04. On their own k-mesh, these sums have 0.24 states per eV and atom at the Fermi level.", "The resistivity times λ is 12.3 × 10⁻¹⁶ Ω m² in the ab plane and 10.0 along c, with a harmonic mean of 11.4."]}, "run_times": {"this_property": ["r²SCAN single point with band energies, 26 runs (16 atoms, 6×6×6 k-mesh): from 6 s (bands at 49 k-points) to 90 s (bands at 1,459 k-points) on 16 vCPUs, summing to 19 min.", "BoltzTraP2, band interpolation and Boltzmann transport, 5 runs (16 atoms): from 9 s (5 bands, 49 irreducible k-points) to 57 s (6 bands, 2,255 irreducible k-points) on 4 vCPUs (AMD EPYC), summing to 1.7 min.", "BoltzTraP2, band interpolation and Boltzmann transport, 2 runs (16 atoms, 6 bands): 2.1 min (6,181 irreducible k-points) and 12 min (13,131 irreducible k-points) on 32 vCPUs.", "Together these used 12 vCPU-hours."]}}